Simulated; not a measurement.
{"formula": "Rb4TlI5", "space_group": "Immm", "property": "refractive index and optical absorption", "method": {"name": "r²SCAN+rVV10 by independent particles, moved to HSE06's gap, without excitons, local fields, phonons or spin–orbit coupling", "program": "dft", "known_error": "In our tests on 54 crystals with direct gaps over 1.2 eV, it missed the refractive index measured below the gap by 3% on average, while Abbe numbers were about a quarter too high, and absorption near the edge was often only half the measured."}, "notes": ["If p, d or f levels of Tl and I form a band edge, spin–orbit coupling mixes them, which can shrink the spread between polarisations.", "The onsets share the error of HSE06's gap. In our tests on ten halides of Tl or Pb, HSE06 without spin–orbit coupling missed the measured gap by 0.3 eV on average, either way.", "In our tests on five halides of Tl or Pb, HSE06's gap with the coupling was 0.4 to 1.0 eV narrower than the measured one.", "Coordinates of k are in the reciprocal axes of the conventional cell.", "The remaining notes are on the crystal's structure and ground state.", "Without spin–orbit coupling, the gap in r²SCAN+rVV10 of a halide of Tl or Pb is typically about 10% too narrow.", "With spin–orbit coupling a gap in r²SCAN+rVV10 is usually too narrow, so it needn't be nearer the real one than the gap without."], "caution": "Some of these results are doubtful; see the notes after them.", "structure": {"cell": {"a": 5.112, "b": 7.228, "c": 25.582}, "sites": [["Rb", "4i", 0, 0, 0.1974], ["Rb", "4i", 0, 0, 0.4007], ["Tl", "2a", 0, 0, 0], ["I", "2d", 0.5, 0, 0.5], ["I", "4j", 0.5, 0, 0.0951], ["I", "4j", 0.5, 0, 0.299]], "relaxed_in": "r²SCAN+rVV10", "starting_structure": "a calculated one from the Alexandria database"}, "values": {"refractive_index_at_long_wavelengths": 1.82, "electronic_permittivity": 3.32, "refractive_index_at_589_nm": 1.88, "refractive_index_at_589_nm_by_polarisation": {"along a": 1.88, "along b": 1.9, "along c": 1.87}, "birefringence_at_long_wavelengths": 0.014, "birefringence_at_589_nm": 0.024, "abbe_number": 19, "onset_of_direct_absorption_at_1_per_μm_eV": 4.17, "onset_above_band_gap_eV": 0.03, "onset_of_direct_absorption_at_10_per_μm_eV": 4.17, "direct_absorption_at_589_nm_per_μm": 0, "efficiency_of_an_ideal_solar_cell_0.5_μm_thick_by_direct_absorption_percent": 0.0}, "ground_state": {"method": "r²SCAN+rVV10", "program": "dft", "energy_above_hull_meV_per_atom": 7, "magnetic_order": "none"}, "notes_on_the_results": {"notes": ["Every transition is moved up by 0.40 eV, which makes the least direct gap 4.17 eV, as in HSE06. The band gap in HSE06 is 4.13 eV, and without phonons nothing is absorbed between the two.", "The transition across r²SCAN+rVV10's least direct gap, at the zone-boundary point k = (0.5, 0.5, 0), is allowed: its Kane energy 2|p|²/m is 4.00 eV, as a mean over polarisations (0.00 along a, 12 along b and 0.00 along c).", "Some polarisation reaches 1 per μm at 4.17 eV, and at 4.78 eV all of them do, a spread of 0.61 eV. By axis, it is first reached at 4.78 eV along a, 4.17 eV along b and 4.25 eV along c.", "Up to 11 eV, the mean ε₂, smoothed by 0.1 eV, has peaks of 1.4 at 4.3 eV, 4.6 at 5.7 eV and 4.1 at 8.6 eV.", "Spin–orbit coupling, which is left out, narrows the least direct gap by 0.54 eV, and may move the onsets by as much."]}, "run_times": {"this_property": ["HSE06 single point with band energies (10 atoms, 15 k-points, bands at 6 k-points): 46 s on 16 vCPUs (Intel Xeon).", "r²SCAN+rVV10 single point with independent-particle optics (10 atoms, 40 k-points, 20-point k-mesh for the optics, 144 bands, k·p interpolation between the k-points): 2.1 min on 4 vCPUs (Intel Xeon).", "r²SCAN+rVV10 single point with independent-particle optics (10 atoms, 40 k-points, 1 k-point for the optics, 35 empty bands): 83 s on 4 vCPUs (Intel Xeon).", "Together these used 26 vCPU-minutes."]}}